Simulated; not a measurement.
{"formula": "MgZnSe2", "space_group": "P-4m2", "property": "a calculation that gave no result", "of": {"calculation": "a search for hops corrected by DFT", "settings": {"ion": "Se", "by": "vacancy", "directions": 1}}, "method": {"name": "a search for hops corrected by DFT, for the crystal as relaxed in r²SCAN+rVV10", "program": "UPET 0.3.1, and the DFT code"}, "notes": ["The remaining notes are on the crystal's structure and ground state.", "The gap in r²SCAN+rVV10 is typically 20 to 30% too narrow, by our tests."], "caution": "The crystal's structure or ground state is in some doubt; see the notes after the results.", "structure": {"cell": {"a": 4.08, "c": 5.817}, "sites": [["Mg", "1a", 0, 0, 0], ["Zn", "1c", 0.5, 0.5, 0.5], ["Se", "2g", 0, 0.5, 0.2629]], "relaxed_in": "r²SCAN+rVV10", "starting_structure": "an ordered model of a disordered alloy, made by putting other elements into a structure from the Materials Project or the Crystallography Open Database and relaxing it with the learned potential PET-OMat"}, "ground_state": {"method": "r²SCAN+rVV10", "program": "dft", "energy_above_hull_meV_per_atom": 30, "magnetic_order": "none"}, "notes_on_the_results": {"notes": ["No barrier is given for Se by vacancies, since DFT moves the vacancy's atoms so far from the learned potential's places that it may be another one. The search ran in the learned potential PET-MAD, in a supercell of 64 atoms that repeats every 11.6 Å, with the crystal's lattice held. The vacancy is made by removing Se²⁻, against a uniform background charge. Energies are counted from the vacancy's lowest form, and the potential's values, in the same supercell, are in brackets. Those come from structures that the potential relaxed and DFT didn't. The hop calculated in r²SCAN+rVV10 is one of 4.08 Å along a, with its saddle at 0.80 eV (1.23). For the saddle at 0.80 eV, DFT's energy is that of a structure which the potential relaxed and DFT didn't. The potential's own energies, on structures that it relaxed and DFT didn't, give 1.23 eV in this supercell. Taken as they stand, DFT's give a path along a, or along a like direction in a separate row at 0.80 eV. That figure fails a check, so it may be far off, and doesn't count as a value. The potential's own figures are also in doubt, since the top of a hop that may decide the barrier changes from 1.23 to 0.54 eV between supercells of 64 and 256 atoms. So large a fall of the potential's barrier probably isn't an effect of the cell's size. In 16 of 18 such falls that we tested, the saddle had slid off as it was relaxed again in the larger cell. Within one search, any second potential only recalculates the energies, with no atom moved, and its figures aren't given here.", "The remaining notes are on the crystal's structure and ground state.", "Another structure of this formula, one from Alexandria in space group Pna2_1, lies 6 meV per atom below the crystal."]}, "run_times": {"this_calculation": ["The learned potential PET-MAD, relaxations and nudged elastic bands for a vacancy's hops (63 atoms, at least 4 paths, minima and saddles relaxed again with 255 atoms): 7.2 min on 16 vCPUs (Intel Xeon).", "The learned potential PET-MAD, finite-difference Hessian to precondition DFT's steps, 2 runs (63 atoms): 40 to 44 s each on 4 vCPUs.", "r²SCAN+rVV10 single point, 11 runs (63 atoms, 1 k-point, charged cell): 23 to 39 s each on 4 vCPUs (AMD EPYC), summing to 5.5 min.", "Together these used 2.4 vCPU-hours."]}}